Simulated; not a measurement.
{"formula": "HgBeS2", "space_group": "P-4m2", "property": "effective masses", "method": {"name": "r²SCAN without spin–orbit coupling or phonons, as the bare bands' conductivity masses, averaged over each edge's carriers at 300 K", "program": "The DFT code and BoltzTraP2 26.3.1", "known_error": "In our tests against HSE06 with spin–orbit coupling, r²SCAN's mean masses were 8% off for the electrons of 12 semiconductors and 13% off for the holes of nine, which were mostly too light."}, "notes": ["A carrier's mass is the harmonic mean over directions.", "The distance to the next band is the least at one k-point, among the states within 0.1 eV of the edge.", "Spin–orbit coupling splits a degenerate valence top, and can make the holes' density-of-states mass lighter.", "The remaining notes are on the crystal's structure and ground state.", "The gap in r²SCAN is typically 20 to 30% too narrow, by our tests."], "structure": {"cell": {"a": 3.706, "c": 5.678}, "sites": [["Hg", "1a", 0, 0, 0], ["Be", "1c", 0.5, 0.5, 0.5], ["S", "2g", 0, 0.5, 0.3059]], "relaxed_in": "r²SCAN", "starting_structure": "a calculated one from the Open Quantum Materials Database"}, "values": {"electron_mass_mₑ": 0.21, "electron_masses_by_direction_mₑ": {"in the ab plane": 0.19, "along c": 0.25}, "electron_density_of_states_mass_mₑ": 0.2, "effective_density_of_conduction_states_at_300_K_per_cm3": 2.2e+18, "conduction_bottom_at": "Γ", "distance_to_the_next_conduction_band_eV": 2.35, "hole_mass_mₑ": 0.75, "hole_masses_by_direction_mₑ": {"in the ab plane": 0.78, "along c": 0.7}, "hole_density_of_states_mass_mₑ": 1.4, "effective_density_of_valence_states_at_300_K_per_cm3": 4.1e+19, "valence_top_at": "Γ", "distance_to_the_next_valence_band_eV": 0.0}, "ground_state": {"method": "r²SCAN", "program": "dft", "energy_above_hull_meV_per_atom": 101, "magnetic_order": "none"}, "notes_on_the_results": {"notes": ["Two bands meet at the valence top, to within 5 meV."]}, "run_times": {"this_property": ["r²SCAN single point with band energies, 6 runs (4 atoms, 108 k-points): from 5 s (bands at 75 k-points) to 12 s (bands at 320 k-points) on 4 vCPUs (AMD EPYC), summing to 48 s.", "BoltzTraP2, band interpolation and Boltzmann transport (4 atoms, 3 bands, 456 irreducible k-points): 25 s on 4 vCPUs (AMD EPYC).", "Together these used 4.9 vCPU-minutes."]}}